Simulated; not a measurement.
{"formula": "KNpCl6", "space_group": "R-3", "property": "electric field gradients and quadrupole couplings", "method": {"name": "r²SCAN+rVV10", "program": "dft", "known_error": "In our tests on 74 crystals, none a known magnet or with a U, 83 quadrupole couplings lay typically 10% from the measured ones, but small ones can be far off, and in four salts with nearly degenerate d orbitals Fe's Mössbauer splittings were mostly 1.6 to 3 times too large."}, "notes": ["The gradients are for atoms at rest. Vzz is the tensor's principal value of largest size. A coupling is the size of eQVzz/h, for the isotope's tabulated quadrupole moment Q (Stone, IAEA, INDC(NDS)-0833, 2021).", "Spin–orbit coupling is left out, which can move the gradients at and beside Np. In our tests it moved some heavy elements' by next to nothing, and Bi's in Bi₂Se₃ by over half.", "The gradients are those of the magnetic state, whose order, uneven filling of the orbitals or slight distortion can give a site a gradient or an asymmetry that the structure's symmetry forbids. Where it makes a site's atoms differ, the largest is given. An NQR line leaves out the hyperfine field of that order, which would split it.", "The remaining notes are on the crystal's structure and ground state.", "A partly filled 5f shell has several states in r²SCAN, and a calculation can end in one that is up to 0.1 eV per atom above the lowest, with another gap and another ranking of the magnetic orders.", "The ground state's moments on neptunium are the spins alone, without the orbital moments that spin–orbit coupling brings. The real moments on neptunium, and their order, may be quite different, or they may vanish.", "r²SCAN puts the filled 5f levels of neptunium too high and the empty ones too low, so the real gap may be much wider than r²SCAN's, as it was by 1.5 to 2 eV in our tests of three dioxides.", "With spin–orbit coupling a gap in r²SCAN+rVV10 is usually too narrow, so it needn't be nearer the real one than the gap without.", "r²SCAN+rVV10 can choose the wrong magnetic order, or give one to a crystal that really has none."], "caution": "Some of these results are doubtful; see the notes after them.", "values": {"sites": {"K": {"Vzz_1e21_V_per_m2": -0.31, "asymmetry": 0.25, "isotope": "39K", "quadrupole_coupling_size_MHz": 0.457, "highest_NQR_line_MHz": 0.231}, "Np": {"Vzz_1e21_V_per_m2": null}, "Cl": {"Vzz_1e21_V_per_m2": 6.14, "asymmetry": 0.54, "Vzz_axis": "towards a neighbouring Np", "isotope": "35Cl", "quadrupole_coupling_size_MHz": 12.1, "highest_NQR_line_MHz": 6.35}}}, "structure": {"cell": {"a": 9.496, "c": 8.677}, "sites": [["K", "3a", 0, 0, 0], ["Np", "3b", 0, 0, 0.5], ["Cl", "18f", 0.0586, 0.2366, 0.6719]], "relaxed_in": "r²SCAN+rVV10", "starting_structure": "a calculated one, made by putting other elements into a structure from the Materials Project or the Crystallography Open Database and relaxing it with the learned potential PET-OMat"}, "ground_state": {"method": "r²SCAN+rVV10", "program": "dft", "energy_above_hull_meV_per_atom": 9, "magnetic_order": "antiferromagnetic", "kind_of_order_is_decided_in_this_method": false}, "notes_on_the_results": {"notes": ["In 10²¹ V/m², Vzz comes out as +7.54 (asymmetry 0.97) at Np. That isn't given as a value, since the f shell may be partly filled, and this calculation can't be relied on for which of its orbitals are filled.", "By Löwdin's projections, Cl's p orbital along the axis of Vzz holds 1.67 electrons, and the two across it 1.82 each on average. These counts move charge from anions to cations, so they compare only between sites with like neighbours, and to about 0.03 electron. In our tests an imbalance of under 0.2 electron followed the gradient poorly.", "Where the asymmetry is near 1, Vzz's sign and axis say little.", "The remaining notes are on the crystal's structure and ground state.", "The crystal's strongest bonds, judged by their lengths, formed chains before its relaxation, and now form a three-dimensional network.", "The magnetic order is undecided, since the lowest states are too close to rank with confidence.", "The gap depends on the order: in r²SCAN+rVV10 and on the same k-points, another state, with a net moment of 2.0 μB per formula unit, has a gap that is 0.16 eV narrower.", "In its magnetic order, a distortion strains the crystal by up to 1.0% and shifts atoms by up to 0.04 Å, which is averaged out in the structure that is given."]}, "run_times": {"this_property": ["r²SCAN+rVV10 single point with electric field gradients (16 atoms, 108 k-points, spin-polarised): 4.4 min on 16 vCPUs (Intel Xeon).", "r²SCAN+rVV10 single point (16 atoms, 108 k-points, spin-polarised): 4.5 min on 16 vCPUs (Intel Xeon).", "Together these used 2.4 vCPU-hours."]}}